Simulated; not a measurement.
{"formula": "La3TaO7", "space_group": "Cmcm", "property": "band gap", "method": {"name": "HSE06, without phonons or spin–orbit coupling, but for the values that name the coupling", "program": "dft"}, "notes": ["HSE06's band edges were sought on its k-mesh, at points where the ground state's bands lie at or near their edges, and where its own levels pointed to a narrower gap. So a place that symmetry doesn't fix is usually taken from those bands, and is only rough.", "The change that spin–orbit coupling makes to the gap is from HSE06 made self-consistent with it.", "Coordinates of k are in the reciprocal axes of the conventional cell.", "The remaining notes are on the crystal's structure and ground state.", "A crystal with this formula and space group has been made, but this one began from another, predicted structure, and needn't have the same arrangement of atoms."], "caution": "The crystal's structure or ground state is in some doubt; see the notes after the results.", "values": {"band_gap_eV": 5.22, "gap_type": "indirect", "valence_top_at": "near k = (0, 0.78, 0)", "conduction_bottom_at": "zone-boundary point k = (0.5, 0.5, 0)", "least_direct_gap_eV": 5.4, "least_direct_gap_at": "near k = (0, 0.44, 0)", "band_gap_with_spin_orbit_eV": 5.13, "least_direct_gap_with_spin_orbit_eV": 5.31}, "measured": ["Measured: band gap 4.6 eV (orthorhombic weberite)."], "structure": {"cell": {"a": 7.731, "b": 11.073, "c": 7.825}, "sites": [["La", "4a", 0, 0, 0], ["La", "8g", 0.2345, 0.2661, 0.25], ["Ta", "4b", 0, 0.5, 0], ["O", "4c", 0, 0.1333, 0.25], ["O", "4c", 0, 0.4513, 0.25], ["O", "4c", 0, 0.8715, 0.25], ["O", "16h", 0.1884, 0.3789, 0.5264]], "relaxed_in": "r²SCAN", "starting_structure": "a guess, made by putting other elements into another crystal's structure, and relaxing or resizing it with learned potentials"}, "ground_state": {"method": "r²SCAN", "program": "dft", "energy_above_hull_meV_per_atom": 6, "band_gap_eV": 4.16, "band_gap_with_spin_orbit_eV": 4.07, "magnetic_order": "none"}, "notes_on_the_results": {"notes": ["The remaining notes are on the crystal's structure and ground state.", "The crystal lies 6 meV per atom above another structure of this formula, one from the Materials Project in space group Cmcm too but with its atoms arranged differently."], "on_the_method": {"known_error": "In our tests on 35 oxides of early transition metals to which it gave over 4 eV, HSE06's gap was always wider than the measured one, mostly an edge of absorption, by 1.0 eV on average."}}, "run_times": {"this_property": ["HSE06 single point with band energies, 2 runs (22 atoms, 3×3×3 k-mesh): 25 s (bands at 3 k-points) and 26 s (bands at 5 k-points) on 16 vCPUs (AMD EPYC).", "HSE06+SOC single point with band energies (22 atoms, 3×3×3 k-mesh, bands at 3 k-points): 3.2 min on 16 vCPUs (AMD EPYC).", "Together these used 66 vCPU-minutes."]}}